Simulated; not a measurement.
{"formula": "MgHgSe2", "space_group": "P-4m2", "property": "point defect", "of": {"defect": "interstitial H"}, "method": {"name": "DD-RSH-CAM supercell at one k-point, with the atoms held where r²SCAN+rVV10 left them after a search in PBEsol, and corrected for its size", "program": "VASP 6.6.1, with our DFT code for the band gap and the permittivities, and pydefect 0.10.1 for the correction", "known_error": "Hydrogen's levels were 0.13 eV from measured ones on average in eight semiconductors."}, "notes": ["Charges from +1 to −1 were calculated, in a supercell of 48 atoms whose images lie 11.3 Å apart. There, at one mean-value k-point, away from Γ, VASP relaxed ten defect structures with PBEsol, and then, with r²SCAN+rVV10, the best at each charge that the defect held. A relaxation stops, often at its first step in the second functional, once it is predicted to gain under 4 meV more in the first or 8 meV in the second, and that gain is counted. One that runs out of steps may have up to 50 meV left. The size correction (after Kumagai and Oba) uses a static permittivity of 10.6 to 14.7 by axis.", "VASP then ran DD-RSH-CAM on four of the defect's structures and on the perfect cell, with the atoms held. Those are the states that were stable in r²SCAN or might become so, and the hybrid hasn't tested any other charge. The valence-band top is the perfect cell's highest level, moved by r²SCAN's step from its k-point to the true top, and the gap of 2.0 eV is DD-RSH-CAM's by our DFT code. These values leave out spin–orbit coupling, which narrows the ground state's gap by 0.10 eV. DD-RSH-CAM's share of exact exchange falls from 100% at short range to 15% at long range, which is the inverse of the crystal's electronic permittivity, and is half way between at 0.4 Å.", "Only its likeliest places were calculated, so a lower one may have been missed. Only the nearest neighbours are listed, so longer bonds may be left out.", "A shallow level's depth isn't the hybrid's own, since the model takes its mass and permittivity from the study in r²SCAN.", "The remaining notes are on the crystal's structure and ground state.", "Without spin–orbit coupling, a narrow gap in r²SCAN+rVV10 of a compound of Sb, Te, Hg or Tl can be too wide as well as too narrow."], "caution": "Some of these results are doubtful; see the notes after them.", "values": {"host_band_gap_eV": 1.99, "stable_charges": [1, 0], "transition_levels": [{"charges": "+1/0", "above_valence_band_eV": 1.98, "below_conduction_band_eV": 0.01, "kind": "shallow donor"}]}, "structure": {"cell": {"a": 4.298, "c": 5.941}, "sites": [["Mg", "1a", 0, 0, 0], ["Hg", "1c", 0.5, 0.5, 0.5], ["Se", "2g", 0, 0.5, 0.2355]], "relaxed_in": "r²SCAN+rVV10", "starting_structure": "a guess, made by putting other elements into a structure that a learned potential had relaxed, and scaling its cell"}, "ground_state": {"method": "r²SCAN+rVV10", "program": "our DFT code", "energy_above_hull_meV_per_atom": 37, "magnetic_order": "none"}, "notes_on_the_results": {"notes": ["As the Fermi level rises through the gap, the defect's charge goes from +1 to 0. (+1/0) is shallow: no deeper state of its electron was found, and a hydrogen-like model with a calculated band mass of 0.13 free-electron masses binds it by roughly 0.01 eV. No negative state was found to be stable in the gap (though the crossing (+1/−1) lies only 0.13 eV inside the conduction band).", "Counting from the valence-band top, the study from r²SCAN+rVV10's energies, in HSE06's gap of 1.5 eV, has (+1/0) shallow, about 0.01 eV from the conduction-band bottom by a hydrogen-like model.", "At a charge of +1, it has 1 Se at 1.49 Å, and one Hg atom has moved 0.8 Å away from it.", "Another form of this crystal is 2 meV per atom lower, so this one may be unstable to a distortion that this supercell can't hold."]}, "run_times": {"this_property": ["Our DFT code, r²SCAN DFPT permittivity and Born charges with their ground state (4 atoms, 192 k-points, 800-point k-mesh for the density and further k-points of its own for the field's response): 47 s on 4 vCPUs (AMD EPYC).", "Our DFT code, RPA@r²SCAN dielectric matrix at one q-point with its ground state (4 atoms, 4 k-points, 985 empty bands, 150 eV screening cutoff): 5 s on 16 vCPUs (AMD EPYC).", "Our DFT code, DD-RSH-CAM single point (4 atoms, 245 k-points): 36 s on 16 vCPUs (Intel Xeon).", "Our DFT code, DD-RSH-CAM's screened stand-in single point with band energies (4 atoms, 245 k-points, bands at 3 k-points): 56 s on 16 vCPUs (Intel Xeon).", "Our DFT code, r²SCAN single point, 2 runs (4 atoms): 6 s (96 k-points) and 11 s (360 k-points) on 4 vCPUs (AMD EPYC).", "Our DFT code, r²SCAN single point with band energies, 2 runs (4 atoms, 96 k-points): 6 s (bands at 3 k-points) and 12 s (bands at 78 k-points) on 4 vCPUs (AMD EPYC).", "Our DFT code, HSE06 single point with band energies (4 atoms, 245 k-points, bands at 3 k-points): 43 s on 16 vCPUs (AMD EPYC).", "Our DFT code, r²SCAN single point with band energies (4 atoms, 245 k-points, bands at 4 k-points): 6 s on 4 vCPUs (AMD EPYC).", "Our DFT code, r²SCAN DFPT Γ-point phonons, permittivity and Born charges with their ground state (4 atoms, 192 k-points, 800-point k-mesh for the density and further k-points of its own for the field's response): 79 s on 4 vCPUs (AMD EPYC).", "Our DFT code, r²SCAN DFPT Γ-point phonons with their ground state (4 atoms, 768 k-points): 23 s on 16 vCPUs (AMD EPYC).", "pydefect, finite-size charge corrections, 15 runs: 2 to 4 s each on 4 vCPUs (AMD EPYC), summing to 38 s.", "Its runs, timed or not, include those on the perfect crystal, and the semilocal search for the defect's structures."]}}